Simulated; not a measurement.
{"reaction": "[Ga(NHtBu)3]2 → 2 Ga(NHtBu)3", "what": "Splitting the dimer of tris(tert-butylamido)gallium, in the gas", "ligands": {"NHtBu": "tert-butylamido"}, "about": "Each species is calculated as one uncharged molecule in vacuum, in its lowest form found, whatever its form in a real solid, liquid or vapour. Molecules are chosen to fill series, and some have never been made.", "series": ["Splitting the dimer of M(NHtBu)3, in the gas", "Splitting the dimer of GaZ3, in the gas"], "method": {"program": "The DFT code, in Gaussian basis sets, with all electrons and scalar relativity (X2C).", "structures": "Shapes, conformers and spins were searched with the learned potential OrbMol-v2. The lowest few of each spin were then relaxed in PBE0-D3(BJ), which also gave the harmonic vibrations. That used x2c-TZVPPall on C and H, and the energies' basis on other atoms.", "energies": "Single points on those structures, each with a search for lower electronic states, in x2c-TZVPPall (quadruple zeta from K on) with added diffuse functions, and with no counterpoise correction. Open shells are unrestricted, and so is a singlet where that lowers it. Each species has the spin that is lowest in ωB97M-V, which is the main method. ωB97M(2) is a double hybrid.", "thermal_terms": "An ideal gas at 1 bar, of rigid rotors with PBE0-D3(BJ)'s unscaled harmonic vibrations. The entropy of modes under about 100 cm⁻¹ is damped by Grimme's formula. Only one conformer counts, so entropies and free energies of floppy molecules are rough. All the methods share these terms, and the spin–orbit shift.", "charges_and_bond_orders": "Intrinsic charges and spin populations come from the DFT code's own form of intrinsic atomic orbitals, and bond orders are Wiberg–Mayer indices in similar orbitals.", "spin_orbit_coupling": "Only degenerate radicals' first-order lowering is counted, from their PBE0 orbitals, or for a free atom from the DFT code's built-in PBE atom."}, "check_against_measurements": "This reaction counts as unchecked, as the check had too few cases like it. On 20 measured enthalpies of splitting dimers (halides of Li, Na, K, Al, Ga, In, Sn and Fe, and Al2Me6), ωB97M-V is off by a mean of 5 kJ/mol (3.1%), and passes the marks that were set beforehand.", "check_of_the_search": "Of 139 random reactions that were searched again, with 2.5 times the effort and other random starts, 0 of 263 species and 2 of 32 saddles came out over 4 kJ/mol lower. The largest fall in a barrier was 41 kJ/mol (13%). The reaction enthalpies moved by a mean of 0.1 kJ/mol (0.04%). That leaves out 1 whose repeat hadn't ended.", "products_less_reactants": {"enthalpy_at_298_K_kJ_per_mol": {"ωB97M-V": 171.7, "PBE0-D3(BJ)": 168.1, "r²SCAN-D4": 163.4, "ωB97M(2)": 163.1}, "agreement": "The 4 values agree on its sign. They span 9 kJ/mol, or 5% of ωB97M-V's.", "its_parts_kJ_per_mol": {"ωB97M-V electronic energy": 181.4, "spin–orbit shift": 0.0, "PBE0-D3(BJ) zero-point energy": -13.2, "heating to 298 K": 3.5}, "PBE0-D3(BJ)_entropy_at_298_K_J_per_mol_K": 249, "ωB97M-V_Gibbs_energy_at_1_bar_kJ_per_mol": {"298 K": 98, "500 K": 46, "700 K": -5}, "D3(BJ)_dispersion's_part_of_PBE0's_value_kJ_per_mol": 79.3}, "ceilings_on_the_rate": {"method": "A rough ceiling, as no path was searched: the equilibrium constant, times the rate at which the two products would rejoin if every collision of hard spheres 5 Å across did so, and at most kT/h. A barrier to rejoining, a change of spin or the need to line up makes the real rate lower, perhaps by powers of ten. It's the forward rate alone, in the high-pressure limit, so a small molecule at a reactor's pressure can be far slower, and a surface far faster. The rates aren't checked against measurements, and an error of 10 kJ/mol changes one 8-fold at 300 °C. The methods share their entropies, whose error can be tenfold too, and isn't in the spread.", "200 °C": {"log10_of_the_rate_per_s": {"ωB97M-V": 3.3, "PBE0-D3(BJ)": 3.8, "r²SCAN-D4": 4.3, "ωB97M(2)": 4.3}, "spread_across_methods_in_powers_of_ten": 0.9, "in_ωB97M-V": {"set_by": "the products' parting", "ΔH_kJ_per_mol": 171, "log10_of_the_prefactor_of_exp(−ΔH/RT)_per_s": 22.2}}, "300 °C": {"log10_of_the_rate_per_s": {"ωB97M-V": 6.6, "PBE0-D3(BJ)": 7.0, "r²SCAN-D4": 7.4, "ωB97M(2)": 7.4}, "spread_across_methods_in_powers_of_ten": 0.8, "in_ωB97M-V": {"set_by": "the products' parting", "ΔH_kJ_per_mol": 170, "log10_of_the_prefactor_of_exp(−ΔH/RT)_per_s": 22.1}}, "400 °C": {"log10_of_the_rate_per_s": {"ωB97M-V": 9.0, "PBE0-D3(BJ)": 9.2, "r²SCAN-D4": 9.6, "ωB97M(2)": 9.6}, "spread_across_methods_in_powers_of_ten": 0.7, "in_ωB97M-V": {"set_by": "the products' parting", "ΔH_kJ_per_mol": 169, "log10_of_the_prefactor_of_exp(−ΔH/RT)_per_s": 22.0}}}, "species": [{"species": "[Ga(NHtBu)3]2", "name": "tris(tert-butylamido)gallium dimer", "formula": "C24H60Ga2N6", "spin": "singlet", "starts_relaxed": {"by the learned potential": 80, "by DFT, until clearly higher": 3}, "in_PBE0-D3(BJ)": {"bonds_to_the_centre": [{"ligand": "NHtBu", "count": 2, "distances_Å": {"Ga–N": 1.864}, "bond_order": 0.85, "relaxed_force_constant_N_per_m": 267, "ligand's_intrinsic_charge_e": -0.36}, {"ligand": "NHtBu", "count": 2, "binds": "bridging", "distances_Å": {"Ga–N": [1.999, 2.029]}, "sum_of_those_bonds'_orders": 1.12, "ligand's_intrinsic_charge_e": -0.19}, {"ligand": "NHtBu", "count": 2, "distances_Å": {"Ga–N": 1.849}, "bond_order": 0.87, "relaxed_force_constant_N_per_m": 295, "ligand's_intrinsic_charge_e": -0.34}], "angles_degrees": {"N–Ga–N": [85, 101, 114, 116, 117, 118]}, "distance_between_the_centres_Å": 2.97, "bond_order_between_the_centres": 0.04, "centre's_charge_e": {"intrinsic": 0.88, "Bader": 1.73}, "dipole_moment_D": 0.01, "highest_filled_level_eV": -5.65, "orbital_gap_eV": 5.29, "zero_point_energy_kJ_per_mol": 2185.7, "entropy_at_298_K_J_per_mol_K": 1031, "strongest_harmonic_infrared_bands_[cm⁻¹,km/mol]": [[1265, 452], [1404, 198], [3035, 300], [3118, 362], [3128, 294]], "atoms_Å": "Ga 0.000 0.000 0.000; C -0.296 1.695 -2.875; C 0.772 2.189 -1.908; C 2.150 1.716 -2.384; C 0.758 3.717 -1.890; N 0.466 1.713 -0.567; H -0.077 2.020 -3.894; H -0.349 0.604 -2.872; H -1.273 2.090 -2.593; H 2.924 2.040 -1.685; H 2.396 2.113 -3.373; H 2.189 0.626 -2.441; H 1.513 4.098 -1.196; H 0.973 4.131 -2.878; H -0.217 4.080 -1.561; H 1.047 2.197 0.104; C 2.246 -0.336 3.772; C 1.914 -0.717 2.333; C 1.674 -2.213 2.225; C 3.070 -0.317 1.422; N 0.696 0.014 1.906; H 2.448 0.735 3.856; H 3.132 -0.871 4.118; H 1.419 -0.579 4.440; H 2.552 -2.759 2.573; H 1.493 -2.482 1.184; H 0.807 -2.512 2.817; H 3.991 -0.819 1.726; H 3.246 0.762 1.460; H 2.856 -0.594 0.388; H 0.915 0.999 2.029; C 1.106 -3.711 -1.550; C -0.051 -2.713 -1.462; C -0.753 -2.651 -2.823; C -1.048 -3.208 -0.421; N 0.475 -1.407 -1.102; H 1.855 -3.359 -2.263; H 1.593 -3.822 -0.580; H 0.762 -4.695 -1.881; H -1.148 -3.626 -3.120; H -0.054 -2.322 -3.596; H -1.577 -1.937 -2.789; H -1.288 -4.258 -0.599; H -0.646 -3.123 0.591; H -1.987 -2.655 -0.487; H 1.158 -1.117 -1.787; Ga -1.108 -0.159 2.751; C -1.891 -3.860 4.661; C -1.894 -2.333 4.670; C -0.828 -1.840 5.639; C -3.271 -1.848 5.136; N -1.577 -1.868 3.327; H -2.113 -4.266 5.651; H -0.917 -4.233 4.340; H -2.646 -4.241 3.967; H -0.766 -0.749 5.630; H -1.055 -2.157 6.659; H 0.148 -2.245 5.365; H -3.304 -0.758 5.186; H -3.525 -2.237 6.127; H -4.044 -2.172 4.435; H -2.155 -2.355 2.656; C -4.180 0.141 1.332; C -3.026 0.543 0.418; C -3.358 0.158 -1.019; C -2.792 2.040 0.522; N -1.804 -0.182 0.845; H -3.966 0.422 2.365; H -5.103 0.638 1.027; H -4.351 -0.939 1.297; H -4.246 0.690 -1.366; H -2.533 0.401 -1.689; H -3.558 -0.914 -1.100; H -3.673 2.582 0.174; H -2.611 2.313 1.562; H -1.927 2.341 -0.071; H -2.020 -1.167 0.726; C -0.345 2.512 5.554; C -1.050 2.563 4.195; C -0.058 3.051 3.147; C -2.208 3.562 4.279; N -1.578 1.254 3.847; H 0.479 1.797 5.523; H -1.042 2.189 6.332; H 0.052 3.489 5.842; H 0.181 4.103 3.314; H 0.883 2.500 3.216; H -0.461 2.955 2.137; H -1.863 4.548 4.601; H -2.955 3.215 4.997; H -2.697 3.666 3.309; H -2.258 0.969 4.536"}}, {"species": "Ga(NHtBu)3", "name": "tris(tert-butylamido)gallium", "formula": "C12H30GaN3", "spin": "singlet", "starts_relaxed": {"by the learned potential": 48, "by DFT, until clearly higher": 2}, "in_PBE0-D3(BJ)": {"bonds_to_the_centre": [{"ligand": "NHtBu", "count": 3, "distances_Å": {"Ga–N": 1.822}, "bond_order": 0.95, "relaxed_force_constant_N_per_m": 316, "ligand's_intrinsic_charge_e": -0.31}], "angles_degrees": {"N–Ga–N": [120]}, "centre's_charge_e": {"intrinsic": 0.92, "Bader": 1.66}, "dipole_moment_D": 0.85, "highest_filled_level_eV": -6.16, "orbital_gap_eV": 5.77, "zero_point_energy_kJ_per_mol": 1086.3, "entropy_at_298_K_J_per_mol_K": 640, "strongest_harmonic_infrared_bands_[cm⁻¹,km/mol]": [[1259, 295], [1398, 150], [3036, 157], [3122, 212], [3131, 160]], "atoms_Å": "Ga 0.000 0.000 0.000; C -0.729 -0.136 3.414; C -0.608 -1.387 2.540; C -1.605 -2.433 3.027; C 0.804 -1.956 2.646; N -0.904 -1.095 1.142; H -1.739 0.274 3.349; H -0.034 0.638 3.080; H -0.511 -0.354 4.463; H -1.414 -2.702 4.067; H -1.536 -3.336 2.418; H -2.627 -2.050 2.963; H 1.541 -1.258 2.241; H 1.066 -2.161 3.686; H 0.877 -2.884 2.077; H -1.874 -1.251 0.921; C 2.901 0.951 -1.467; C 2.419 1.687 -0.220; C 3.621 2.030 0.653; C 1.711 2.983 -0.626; N 1.538 0.811 0.544; H 3.544 1.591 -2.074; H 3.464 0.060 -1.181; H 2.060 0.629 -2.084; H 3.303 2.561 1.555; H 4.324 2.671 0.119; H 4.143 1.120 0.955; H 0.836 2.768 -1.244; H 1.368 3.520 0.261; H 2.371 3.642 -1.195; H 1.628 0.960 1.536; C -1.660 -1.945 -2.221; C -1.723 -0.427 -2.365; C -1.691 -0.064 -3.845; C -3.023 0.098 -1.750; N -0.551 0.164 -1.729; H -1.612 -2.240 -1.171; H -2.538 -2.416 -2.667; H -0.767 -2.331 -2.716; H -2.540 -0.500 -4.374; H -1.736 1.021 -3.977; H -0.772 -0.430 -4.307; H -3.902 -0.341 -2.229; H -3.068 -0.136 -0.683; H -3.079 1.184 -1.853; H -0.236 0.990 -2.211"}}], "notes_on_the_results": {"remarks": ["The dimer is bridged by 2 NHtBu."]}, "run_times": ["search over shapes, conformers and spins, with the learned potential OrbMol-v2, 2 runs (46 to 92 atoms): 596 to 3,583 s each on 4 vCPUs (AMD EPYC).", "PBE0-D3(BJ) relaxations and vibrations, in the DFT code (92 atoms): 164 s on one H200.", "single points in four functionals, with PBE0's charges and bond orders, in the DFT code (92 atoms): 81 s on one H200.", "PBE0-D3(BJ) relaxations and vibrations, in the DFT code (46 atoms): 772 s on 16 vCPUs (AMD EPYC).", "single points in four functionals, with PBE0's charges and bond orders, in the DFT code (46 atoms): 381 s on 16 vCPUs (AMD EPYC)."]}